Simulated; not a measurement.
{"formula": "CaZrO3", "space_group": "I4/mcm", "property": "spin–orbit splittings at the band edges", "method": {"name": "r²SCAN with spin–orbit coupling", "program": "dft", "known_error": "In our tests on 11 semiconductors with no atom heavier than tellurium, r²SCAN's split-off energies were typically 5% under the measured ones (in Carrier and Wei, arXiv:cond-mat/0403409), while its gaps are usually too narrow, and its spin splittings have had only one test against measurement (Sakano et al., arXiv:1205.3005)."}, "notes": ["The bands, and so the gap, were made self-consistent with spin–orbit coupling, with no atom moved.", "The crystal has an inversion, which with time reversal keeps every level twofold, so no band's spins are split.", "Coordinates of k are in the reciprocal axes of the conventional cell.", "The remaining notes are on the crystal's structure and ground state.", "The gap in r²SCAN is typically 20 to 30% too narrow, by our tests."], "values": {"r²SCAN_gap_without_the_coupling_eV": 4.31, "r²SCAN_gap_with_the_coupling_eV": 4.26, "valence_top_at": "zone-boundary point k = (0, 0, 1)", "conduction_bottom_at": "Γ", "valence_spin_splitting_meV": 0, "valence_spin_splitting_coefficient_α_eV_Å": 0, "conduction_spin_splitting_meV": 0, "conduction_spin_splitting_coefficient_α_eV_Å": 0}, "structure": {"cell": {"a": 5.657, "c": 8.238}, "sites": [["Ca", "4b", 0, 0.5, 0.25], ["Zr", "4c", 0, 0, 0], ["O", "4a", 0, 0, 0.25], ["O", "8h", 0.1736, 0.6736, 0]], "relaxed_in": "r²SCAN", "starting_structure": "a guess, made by putting other elements into a known structure and scaling its cell"}, "ground_state": {"method": "r²SCAN", "program": "dft", "energy_above_hull_meV_per_atom": 73, "magnetic_order": "none"}, "notes_on_the_results": {"notes": ["Without the coupling, neither edge is a threefold level that lies clear of the other bands, so no split-off energy is given.", "The remaining notes are on the crystal's structure and ground state.", "The crystal lies 73 meV per atom above another structure of this formula, a measured one (COD 1532747) in space group Pnma."]}, "run_times": {"this_property": ["r²SCAN+SOC single point with band energies (10 atoms, 75 k-points, with a search for the band edges over many further k-points): 10 s on 16 vCPUs (AMD EPYC)."]}}